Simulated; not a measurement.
{"formula": "Sr3Co2IrO9", "space_group": "C2", "property": "magnetic ground state among collinear orders", "method": {"name": "r²SCAN+U (U = 2.3 eV on Co)", "program": "dft", "known_error": "On oxides and halides with a U in our tests, it told rightly whether a magnet has a net moment or is an antiferromagnet in 158 of 184, missed measured ordered moments by 0.3 μB on average, and gave an order to 10 of 11 that really have none. Its competing phases and elements may have used any of our builds. Put on one zero, their energies agreed within 0.13 meV per atom in nine of ten, but about one magnetic run in fifty ended in another state."}, "notes": ["The moments are spins alone, and a site's is that within a sphere whose radius is about 0.4 of its atom's shortest bond. That holds only a third to three quarters of a 4d or 5d ion's spin.", "A label such as O5 counts that element's sites, in the structure's order.", "The values with spin–orbit coupling rest on a further run, with no atom moved and the spins started along c. All the others leave it out.", "The magnetic orders were compared without spin–orbit coupling, which is strong on Ir, and can change which is lowest.", "With a U, an order of the d orbitals can distort a crystal far more than it really does."], "caution": "Some of these results are doubtful; see the notes after them.", "structure": {"cell": {"a": 9.669, "b": 5.518, "c": 6.781, "beta": 90.81}, "sites": [["Sr", "2a", 0, 0, 0], ["Sr", "4c", 0.1659, 0.4996, 0.3285], ["Co", "4c", 0.1666, 0.5018, 0.8509], ["Ir", "2b", 0, 0.0023, 0.5], ["O", "2a", 0, 0.4862, 0], ["O", "4c", 0.0831, 0.7583, 0.6638], ["O", "4c", 0.0864, 0.2526, 0.6593], ["O", "4c", 0.1597, 0.9996, 0.3349], ["O", "4c", 0.2464, 0.232, 0.0024]], "relaxed_in": "r²SCAN+U (U = 2.3 eV on Co)", "starting_structure": "a calculated one from the Alexandria database"}, "values": {"magnetic_order": "antiferromagnetic", "kind_of_order_is_decided_in_this_method": false, "net_moment_μB_per_formula_unit": 0.0, "site_moments_μB": {"Co": [2.82, -2.82], "Ir": [1.16, -1.16], "O5": [0.16, -0.16], "O3": [0.24, -0.24], "O2": [0.23, -0.23], "O4": [0.24, -0.24]}, "with_spin_orbit": {"sizes_of_spin_moments_μB": {"Co": 2.81, "Ir": 1.09, "O": {"from": 0.0, "to": 0.23}}}, "without_it_on_the_same_k_points": {"sizes_of_spin_moments_μB": {"Co": 2.82, "Ir": 1.16, "O": {"from": 0.0, "to": 0.24}}}, "list_of_orders": [{"order": "the ground state's order (spins opposed in all of the Co–Co pairs at 3.80 Å, all at 3.88 Å and none of the Co–Ir pairs at 3.92 Å)", "energy_meV_per_magnetic_atom": -156}, {"order": "spins opposed in all of the Co–Co pairs at 3.80 Å, all at 3.88 Å and half of the Co–Ir pairs at 3.92 Å", "energy_meV_per_magnetic_atom": -145}, {"order": "spins opposed in all of the Co–Co pairs at 3.80 Å, all at 3.88 Å and all of the Co–Ir pairs at 3.92 Å", "energy_meV_per_magnetic_atom": -111}, {"order": "parallel spins", "energy_meV_per_magnetic_atom": 0}, {"order": "Co opposed to Ir (spins opposed in none of the Co–Co pairs at 3.80 Å, none at 3.88 Å and all of the Co–Ir pairs at 3.92 Å)", "energy_meV_per_magnetic_atom": 40}]}, "ground_state": {"method": "r²SCAN+U", "program": "dft", "energy_above_hull_meV_per_atom": 20}, "notes_on_the_results": {"notes": ["By their coarse meshes of k-points, the list's energies can be several meV off.", "The crystal's relaxation began in space group P-3m1 with 15 atoms in the primitive cell, and didn't keep that symmetry.", "Spins are opposed in all of the Co–Co pairs at 3.77 Å and in all at 3.83 Å. The spins form (001) layers 2.0 to 2.4 Å apart, three up and three down. The pairs that O bridges at over 140° are Co–O–Co at 3.77 Å (175°) and 3.83 Å (175°), all opposed; and Co–O–Ir at 3.97 Å (174 to 177°) and 4.03 Å (179°), all parallel.", "This is the lowest state found from 11 collinear starts. The list's distances and energies, per Co or Ir atom, are from rougher runs with fewer k-points, on the structure relaxed from parallel spins. With the two compared states relaxed and with the full k-points, this state lies 166 meV per Co or Ir atom below parallel spins. The list leaves out further states, from −102 up. In the list, the states at 0 and +40 are metals.", "The electrons with a U may settle in several states, and this is the lowest that a search found in this cell. The orbitals with a U have less symmetry than the starting structure, and the atoms were free to follow. A run that starts from free atoms' orbitals, with high parallel spins, ends instead in a metal. That lies 3 meV per atom above the lowest state that a search of the orbitals finds, with both on a starting guess that a learned potential had relaxed and DFT hadn't.", "The crystal has moments on Ir, which has no U, and in our tests on such compounds the gap in r²SCAN+U was typically a third of HSE06's."]}}